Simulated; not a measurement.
{"formula": "C6H3ClN2O4", "space_group": "P2_12_12_1", "property": "refractive index and optical absorption", "method": {"name": "r²SCAN+rVV10 by independent particles, moved to HSE06's gap, without excitons, local fields, phonons or spin–orbit coupling", "program": "dft", "known_error": "In our tests on three crystals of molecules or rare-gas atoms the refractive index was 6 to 9% too high, partly because their relaxed cells are denser than the measured ones."}, "notes": ["Local fields, which are strong in a molecule or a molecular ion, would lower the index most along its bonds, and can halve the birefringence, though they hardly changed a carbonate's.", "The onsets rest on HSE06's gap, which is too narrow in such crystals, and leave out excitons, which lower a real edge and so take back much of that error, or reverse it. In our two tests, that gap lay 0.3 and 0.4 eV above the measured edge of absorption.", "The remaining notes are on the crystal's structure and ground state.", "In a crystal of molecules, the gap in r²SCAN+rVV10 was typically 35 to 45% narrower than by G₀W₀ in our tests."], "structure": {"cell": {"a": 5.475, "b": 11.609, "c": 11.632}, "sites": [["C", "4a", 0.0799, 0.0818, 0.3864], ["C", "4a", 0.088, 0.36, 0.1632], ["C", "4a", 0.1077, 0.9051, 0.2759], ["C", "4a", 0.1123, 0.5349, 0.0528], ["C", "4a", 0.1893, 0.0155, 0.3012], ["C", "4a", 0.197, 0.4244, 0.0771], ["H", "4a", 0.1411, 0.1687, 0.4039], ["H", "4a", 0.1522, 0.2732, 0.1786], ["H", "4a", 0.1985, 0.8549, 0.2103], ["O", "4a", 0.0211, 0.1989, 0.944], ["O", "4a", 0.0402, 0.3839, 0.477], ["O", "4a", 0.1098, 0.6702, 0.9083], ["O", "4a", 0.108, 0.6072, 0.4052], ["N", "4a", 0.1148, 0.6306, 0.5078], ["N", "4a", 0.2369, 0.6116, 0.972], ["Cl", "4a", 0.069, 0.9272, 0.7261]], "relaxed_in": "r²SCAN+rVV10", "starting_structure": "a measured one from the Crystallography Open Database"}, "values": {"refractive_index_at_long_wavelengths": 1.84, "electronic_permittivity": 3.39, "refractive_index_at_589_nm": 1.92, "refractive_index_at_589_nm_by_polarisation": {"along a": 1.99, "along b": 1.86, "along c": 1.9}, "birefringence_at_long_wavelengths": 0.108, "birefringence_at_589_nm": 0.128, "abbe_number": 14, "onset_of_direct_absorption_at_1_per_μm_eV": 3.54, "onset_above_band_gap_eV": 0.23, "onset_of_direct_absorption_at_10_per_μm_eV": 3.75, "direct_absorption_at_589_nm_per_μm": 0, "efficiency_of_an_ideal_solar_cell_0.5_μm_thick_by_direct_absorption_percent": 1.1}, "ground_state": {"method": "r²SCAN+rVV10", "program": "dft", "energy_above_hull_meV_per_atom": 638, "magnetic_order": "none"}, "notes_on_the_results": {"notes": ["Every transition is moved up by 0.97 eV, which makes the least direct gap 3.48 eV, as in HSE06. The band gap in HSE06 is 3.31 eV, and without phonons nothing is absorbed between the two.", "The transition across r²SCAN+rVV10's least direct gap, at Γ, is forbidden or nearly so: its Kane energy 2|p|²/m is under 0.01 eV. The first transition at that point whose mean Kane energy is 1 eV or more lies 0.91 eV higher.", "Some polarisation reaches 1 per μm at 3.51 eV, and at 3.71 eV all of them do, a spread of 0.20 eV. By axis, it is first reached at 3.58 eV along a, 3.51 eV along b and 3.71 eV along c.", "Up to 10 eV, the mean ε₂, smoothed by 0.1 eV, has peaks of 3.2 at 4.3 eV, 2.3 at 5.3 eV, 5.3 at 6.4 eV and 1.4 at 7.7 eV."]}, "run_times": {"this_property": ["HSE06 single point with band energies (64 atoms, 12 k-points, bands at 4 k-points): 95 s on 32 vCPUs (Intel Xeon).", "r²SCAN+rVV10 single point with independent-particle optics (64 atoms, 24 k-points, 12-point k-mesh for the optics, 305 bands, k·p interpolation between the k-points): 93 s on 16 vCPUs (Intel Xeon).", "r²SCAN+rVV10 single point with independent-particle optics (64 atoms, 24 k-points, 1 k-point for the optics, 94 empty bands): 71 s on 16 vCPUs (Intel Xeon).", "Together these used 94 vCPU-minutes."]}}